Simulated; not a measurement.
{"title": "On bare β-Ga₂O₃(010), one Ga atom takes 1 CH₃COO", "sort": "removal by an acid", "process": "A model of a step in thermal atomic layer etching. Materials and reagents are varied systematically, so this pair needn't be a known or workable etch.", "surface": "bare β-Ga₂O₃(010). The reacting atom is one of the top Ga atoms, chosen for its low coordination. It starts with 3 O as neighbours.", "notation": "Each energy is that of its equation's right side less the left, so it's negative where energy is released. What isn't in square brackets is a gas.", "series": [{"series": "On oxides, a metal atom takes 1 CH₃COO", "what_changes": "the surface", "here": "bare β-Ga₂O₃(010)"}, {"series": "On bare β-Ga₂O₃(010), one Ga atom takes 1 of an anionic ligand", "what_changes": "the ligand", "here": "CH₃COO"}, {"series": "On bare β-Ga₂O₃(010), one Ga atom takes one CH₃COO after another", "what_changes": "their number", "here": 1}], "method": {"slab": "The slab was cut from the bulk crystal, with 6 planes, of which the lowest 2 are held. Its back is bare and relaxed. For this record DFT relaxed all but the 40 held atoms of the slab's 120 (Ga₄₈O₇₂), in a periodic cell of 11.59 by 12.21 Å at 104° (1.37 nm²) that is 27.5 Å high.", "dft": "Plane-wave PAW DFT in our DFT code, with a cutoff of 570 eV (around which the plane waves fade out), the Γ point alone, Gaussian smearing of 0.02 eV and a dipole correction. Each gas is one molecule in a box, at the same cutoff. Structures were converged on r²SCAN+rVV10's own forces, to 0.03 eV/Å unless a doubt says otherwise, by our optimiser, in which a learned potential only chooses the next point. Each energy is then a single point with a search for lower electronic states, magnetic ones included. The values in HSE06-D3(BJ), rev-vdW-DF2, RPBE and ωB97M-V are such single points on r²SCAN+rVV10's structures, and not those methods' own minima or saddles. RPBE has no dispersion term, so can put a state that dispersion binds, as it does a large adsorbed molecule, far too high.", "search": "Each changed surface was searched with the potential PET-MAD-S 1.6, learned from r²SCAN without spin, with D3(BJ) added, in 528 relaxations from random starts, short hot dynamics, ligands placed anew, hops of anions and hops of protons. Only forms in which every ligand is whole and bonded to the reacting atom, and no other metal atom has moved by over 1.6 Å, were counted. Those counts include a deeper search, from new starts and with more moves of anions, for the surface with 1 CH₃COO on its Ga atom and 1 H on its O atoms. Molecules' shapes and spins were searched with the learned potential OrbMol-v2. DFT relaxed the lowest one or few of each, and its own lowest is given. A lower form may exist."}, "known_errors": ["This sort missed our check against whether acetylacetone etches oxide powders continuously, a little or not at all, which tests only an order. Over 9 cases, the energy of an atom's whole removal from one flat face in r²SCAN+rVV10 put 7 of 20 like pairs (35%) in the measured order, where the mark was 75% and chance gives 50%. So these energies alone don't tell which oxides an acid etches. No other acid was tested. Split afterwards, 4 of 6 pairs of one valence were right, but only 3 of the other 14. The likely reason is that these energies lack the entropy of the gas that is used up, and so favour a metal that takes more ligands.", "A search with twice the effort and another seed led DFT to a form of one of the changed surfaces over 0.1 eV lower in 11 of 46 repeated cases (by up to 1.33 eV). Those repeats were made without any deeper search. On halides, slabs with 1.5 to 2.1 times the atoms changed 12 cases' energies by 0.076 eV on average (2.1% of their mean size), and by at most 0.22. VASP, on the same structures and where it found the same total moments, changed 26 cases' energies by 0.035 eV on average (1.3% of their mean size), and by at most 0.18. A finer k-mesh changed 24 cases' energies by 0.007 eV on average (0.2% of their mean size), and by at most 0.08.", "With two or more ligands on the atom, one search alone can miss a far lower form. ", "Molecules and crystals passed our check of the changes between like cases, against measured or tabulated enthalpies, which include the vibrations that these energies lack. r²SCAN+rVV10's mean errors, with their shares of the enthalpies' mean size, were 0.17 eV (5%) for 19 sublimations of halides, 0.10 eV (9%) for 13 gaseous dimers and adducts, 0.31 eV (33%) for 9 gas reactions that each exchange two to four F for Cl (half of it from InF₃ alone) and 0.33 eV (35%) for 4 reactions that form gaseous acetylacetonates. In the first two groups its values mostly lie above the enthalpies. On r²SCAN+rVV10's structures the four shares were 4, 8, 50 and 52% in HSE06-D3(BJ); 11, 10, 39 and 46% in rev-vdW-DF2; 43, 42, 41 and 53% in RPBE; 4, 5, 35 and 24% in ωB97M-V.", "Energies are electronic ones, extrapolated to no smearing, with no zero-point, thermal or entropy terms and no spin–orbit coupling. They hold for this slab and coverage, and the slab's size wasn't varied for this case.", "These are differences between minima. No barrier was calculated, nor any decomposition of the ligands, and each gas is the one written molecule, though some would condense or form larger ones."], "values": [{"quantity": "energy to take up the last ligand from its acid", "definition": "[the starting surface] + CH₃COOH → [the surface with 1 CH₃COO on its Ga atom and 1 H on its O atoms]", "eV": {"r²SCAN+rVV10": -3.59, "HSE06-D3(BJ)": -3.51, "rev-vdW-DF2": -3.11, "RPBE": -2.29, "ωB97M-V": -3.55}, "agreement": "The 4 methods with dispersion agree on the sign, and span 0.48 eV, or 13% of r²SCAN+rVV10's value. RPBE, without dispersion, has the same sign as r²SCAN+rVV10."}], "states": {"about": "All of these are r²SCAN+rVV10's, unless a key names another method. An atom's number is its place in the cell, and a bonded neighbour is any atom within about 1.3 times the sum of the covalent radii. A slab's gap and edges are those of the whole thin slab at its k-points, surface states and underside included, so they aren't the material's own. The dipole is the whole cell's, and is positive where its positive end is on top. Numbers differ from state to state. Positions are those of the reacting atom, its ligands and their bonded neighbours, or of the atoms around a vacancy, with the vacuum along +z.", "each": [{"state": "the starting surface", "formula": "Ga₄₈O₇₂", "bonded_neighbours_Å": {"Ga104": "O111 1.73, O116 1.79, O98 1.83"}, "bonds_that_tie_it_to_the_surface_Å": {"Ga104": [1.73, 1.79, 1.83]}, "bader_charges_e": {"Ga104": 1.85}, "gap_eV": {"r²SCAN+rVV10": 1.92, "HSE06-D3(BJ)": 3.11}, "band_edges_from_the_vacuum_eV": {"r²SCAN+rVV10": {"highest_filled": -6.41, "lowest_empty": -4.48}, "HSE06-D3(BJ)": {"highest_filled": -7.19, "lowest_empty": -4.08}}, "dipole_e_Å": 0.0, "positions_Å": "O98 4.44 11.78 12.22; Ga104 4.29 10.41 13.43; O111 2.68 9.92 13.80; O116 5.84 9.57 13.76"}, {"state": "the surface with 1 CH₃COO on its Ga atom and 1 H on its O atoms", "formula": "Ga₄₈C₂H₄O₇₄", "other_starts_relaxed_by_dft_lie_higher_by_eV": [0.09, 0.17, 0.17], "bonded_neighbours_Å": {"Ga104": "O111 1.76, O116 1.85, O98 1.86, O124 1.90", "H128": "O120 1.05"}, "bonds_that_tie_it_to_the_surface_Å": {"Ga104": [1.76, 1.85, 1.86]}, "ligands'_bonds_to_metal_atoms_Å": ["CH₃COO: O121–Ga102 1.89, O124–Ga104 1.90"], "rise_from_its_starting_place_Å": 0.3, "bader_charges_e": {"Ga104": 1.96, "O121": -1.27, "O124": -1.26, "sum over the ligands": -0.66}, "gap_eV": {"r²SCAN+rVV10": 1.92, "HSE06-D3(BJ)": 3.11}, "band_edges_from_the_vacuum_eV": {"r²SCAN+rVV10": {"highest_filled": -5.65, "lowest_empty": -3.73}, "HSE06-D3(BJ)": {"highest_filled": -6.43, "lowest_empty": -3.33}}, "dipole_e_Å": 0.57, "positions_Å": "O98 4.43 11.82 12.26; Ga102 7.19 13.00 13.74; Ga104 4.37 10.69 13.73; O111 2.81 9.86 13.77; O116 5.85 9.58 13.70; O120 8.49 5.83 13.77; O121 6.87 12.10 15.38; C122 5.78 11.83 15.96; C123 5.81 11.80 17.46; O124 4.69 11.57 15.39; H125 6.45 10.97 17.77; H126 6.25 12.71 17.84; H127 4.81 11.65 17.86; H128 7.46 5.92 13.95"}, {"state": "CH₃COOH", "formula": "C₂H₄O₂", "bonded_neighbours_Å": {"H1": "O2 0.97"}, "bader_charges_e": {"H1": 0.59, "O5": -1.23}}]}, "run_times": ["r²SCAN+rVV10 relaxation in our DFT code, with the learned potential PET-MAD choosing the steps, 5 runs (120 to 128 atoms): 58 to 155 s each on 16 vCPUs (AMD EPYC, Intel Xeon).", "r²SCAN+rVV10 single point in our DFT code, with a search for lower electronic states, 5 runs (120 to 128 atoms): 66 to 278 s each on 16 vCPUs (AMD EPYC, Intel Xeon).", "search for low forms with the learned potential PET-MAD and D3(BJ), 4 runs (122 to 128 atoms): 2,098 to 3,311 s each on 16 vCPUs (AMD EPYC).", "search for low forms with the learned potential PET-MAD and D3(BJ) (120 atoms): 2,287 s on 32 vCPUs (AMD EPYC).", "rev-vdW-DF2 single point in our DFT code, with a search for lower electronic states, 2 runs (120 to 128 atoms): 42 to 201 s each on 16 vCPUs (AMD EPYC, Intel Xeon).", "RPBE single point in our DFT code, with a search for lower electronic states, 2 runs (120 to 128 atoms): 30 to 219 s each on 16 vCPUs (AMD EPYC, Intel Xeon).", "HSE06-D3(BJ) single point in our DFT code, with a search for lower electronic states (120 atoms): 12 s on one H200.", "ωB97M-V single point in our DFT code, with a search for lower electronic states (120 atoms): 27 s on one H200.", "HSE06-D3(BJ) single point in our DFT code, with a search for lower electronic states (128 atoms): 992 s on 16 vCPUs (Intel Xeon).", "ωB97M-V single point in our DFT code, with a search for lower electronic states (128 atoms): 1,133 s on 16 vCPUs (AMD EPYC).", "search for a molecule's low forms with the learned potential OrbMol-v2 (8 atoms): 14 s on 8 vCPUs (Intel Xeon).", "r²SCAN+rVV10 relaxation of a molecule in our DFT code, with the learned potential OrbMol-v2 choosing the steps (8 atoms): 18 s on 16 vCPUs (AMD EPYC).", "r²SCAN+rVV10 single point of a molecule in our DFT code, with a search for lower electronic states (8 atoms): 40 s on 8 vCPUs (AMD EPYC).", "rev-vdW-DF2 single point of a molecule in our DFT code, with a search for lower electronic states (8 atoms): 25 s on 8 vCPUs (AMD EPYC).", "RPBE single point of a molecule in our DFT code, with a search for lower electronic states (8 atoms): 12 s on 8 vCPUs (AMD EPYC).", "HSE06-D3(BJ) single point of a molecule in our DFT code, with a search for lower electronic states (8 atoms): 28 s on 8 vCPUs (AMD EPYC).", "ωB97M-V single point of a molecule in our DFT code, with a search for lower electronic states (8 atoms): 117 s on 8 vCPUs (AMD EPYC)."]}